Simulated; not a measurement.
{"formula": "Zr2CO", "space_group": "C2/c", "property": "Bader charges", "method": {"name": "r²SCAN, with Bader's analysis of the density", "program": "our DFT code", "known_error": "In our tests on over 100 crystals, our DFT code's and VASP's mean charges of an element differed by 0.01 e in the median, and by about 0.3 e at most, in perchlorates, where our DFT code's match a calculation with all the electrons."}, "notes": ["Sites are numbered by element in the order of the structure's list, and are given only where an element's atoms differ by 0.05 e or more.", "A Bader charge is not an oxidation state: in a salt it's usually smaller, and in an alloy it also counts how the atoms share the space.", "Our own script averages the atoms' charges, and gives any maximum of the density on a bond between two like atoms of a non-metal or metalloid to those atoms.", "Electrons between the atoms, as in an electride, count as an atom's unless the density has a maximum there."], "structure": {"cell": {"a": 6.583, "b": 13.122, "c": 5.7, "beta": 124.82}, "sites": [["Zr", "8f", 0.2289, 0.0623, 0.2317], ["Zr", "8f", 0.2393, 0.1876, 0.7297], ["C", "4e", 0, 0.1885, 0.25], ["C", "4e", 0, 0.9364, 0.25], ["O", "4e", 0, 0.4363, 0.25], ["O", "4e", 0, 0.6886, 0.25]], "relaxed_in": "r²SCAN", "starting_structure": "a calculated one from the Alexandria database"}, "values": {"mean_charges_e": {"Zr": 1.88, "C": -2.24, "O": -1.51}, "charges_of_unlike_sites_e": {"Zr1": 1.85, "Zr2": 1.9}, "mean_basin_volumes_Å3": {"Zr": 12.2, "C": 14.1, "O": 12.1}}, "ground_state": {"method": "r²SCAN", "program": "our DFT code", "energy_above_hull_meV_per_atom": 45, "magnetic_order": "none"}, "notes_on_the_results": {"notes": ["The remaining notes are on the crystal's structure and ground state.", "Another structure of this formula, one built by analogy with a form of Zr₆C₃O₂N, in space group R-3m, lies 18 meV per atom below the crystal."]}, "run_times": {"this_property": ["Our DFT code, r²SCAN single point with Bader charges (16 atoms, 432 k-points): 13 s on 16 vCPUs (AMD EPYC)."]}}